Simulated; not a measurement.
{"material": "amorphous Zn₅₃Al₂₄In₂₃ oxide", "nominal_atomic_percent": {"Al": 10.74, "In": 10.29, "O": 55.26, "Zn": 23.71}, "how_its_cells_were_made": "The learned potential PET-MAD-S 1.6 cooled 6 melts of about 100 atoms (starting temperature 2800 to 3900 K) at 62 to 86 K/ps, with its pressure corrected to DFT's, to 45% of their starting temperature, and then to 300 K in a few ps. VASP, in r²SCAN+rVV10 without spin, then relaxed each glass's atoms and volume at 0 K. Springs kept the hot anions from pairing. So fast a quench leaves more disorder than a real glass has, and the composition may really crystallise or unmix.", "cell": "Number 2 of 6. One cell's values scatter about the glass's.", "atoms_in_the_cell": {"Al": 10, "In": 10, "O": 54, "Zn": 24}, "structure": {"method": "A learned potential's quench, last relaxed in r²SCAN+rVV10 by our DFT code.", "cubic_cell_side_angstrom": 10.639, "positions_angstrom": {"Al": [[8.33, 2.5, 4.17], [4.5, 0.84, 0.58], [2.8, 3.94, 1.65], [0.92, 5.71, 10.62], [4.06, 1.71, 3.31], [9.43, 7.09, 8.72], [7.36, 5.02, 4.3], [7.4, 0.07, 0.46], [6.23, 6.66, 8.54], [6.4, 7.81, 0.71]], "In": [[9.85, 2.01, 1.37], [9.24, 7.36, 4.92], [3.78, 5.13, 4.4], [7.68, 9.93, 3.44], [5.91, 2.3, 5.82], [10.38, 10.27, 9.57], [10.49, 2.39, 7.05], [4.07, 8.84, 3.06], [4.86, 0.68, 8.36], [1.01, 5.48, 7.29]], "O": [[10.12, 0.32, 7.63], [2.28, 4.97, 2.98], [0.6, 6.59, 4.62], [8.01, 1.02, 1.89], [9.43, 8.35, 9.95], [9.39, 8.59, 2.99], [10.62, 5.82, 9.13], [10.58, 6.34, 1.32], [4.63, 2.61, 7.47], [0.35, 0.54, 2.67], [5.85, 0.28, 10.24], [1.2, 9.42, 5.27], [4.84, 7.42, 1.49], [7.51, 3.62, 5.45], [1.63, 9.52, 9.65], [1.69, 4.16, 0.32], [2.3, 6.8, 10.5], [9.99, 7.56, 7.12], [9.44, 1.64, 5.36], [8.89, 5.66, 3.61], [2.27, 7.18, 7.34], [7.4, 3.65, 2.98], [8.79, 3.26, 8.09], [9.35, 3.81, 0.53], [0.69, 1.29, 0.05], [7.39, 6.37, 1.12], [1.44, 3.37, 8.08], [6.03, 8.78, 3.87], [10.3, 4.43, 6.15], [3.72, 7.29, 4.55], [3.69, 0.14, 4.01], [8.64, 9.36, 5.38], [5.24, 1.54, 1.99], [4.4, 2.96, 4.5], [7.93, 6.03, 8.61], [3.54, 10.2, 7.31], [1.65, 1.81, 5.75], [4.93, 5.43, 9.02], [7.63, 6.23, 5.68], [6.73, 3.09, 10.18], [3.75, 1.91, 9.99], [7.31, 9.18, 1.29], [3.48, 10.18, 1.16], [2.91, 4.86, 6.26], [5.74, 5.62, 3.91], [7.1, 1.14, 4.46], [8.62, 0.63, 10.02], [2.72, 2.3, 2.29], [1.97, 8.43, 2.48], [9.98, 3.03, 3.32], [6.75, 0.96, 7.37], [6.02, 7.91, 9.68], [4.41, 4.48, 1.07], [5.48, 7.1, 7.03]], "Zn": [[10.57, 4.71, 4.22], [2.29, 8.61, 0.55], [5.87, 7.44, 5.22], [7.69, 1.87, 8.85], [0.52, 1.67, 4.22], [8.42, 4.79, 6.86], [4.09, 6.25, 10.64], [8.3, 4.34, 9.7], [1.27, 6.65, 2.74], [6.72, 2.72, 1.49], [8.9, 5.14, 1.79], [1.82, 2.59, 9.78], [3.92, 6.09, 7.38], [0.49, 9.39, 3.4], [4.92, 3.57, 9.67], [2.5, 8.85, 8.16], [1.89, 0.64, 1.51], [8.21, 0.36, 6.26], [2.65, 0.1, 5.65], [10.37, 9.41, 6.53], [9.23, 7.86, 1.21], [5.77, 5.57, 1.99], [2.89, 2.95, 6.71], [2.07, 7.67, 5.41]]}}, "density": {"method": "The volume that VASP's r²SCAN+rVV10 gave after the learned potential's quench.", "known_error": "It was 4% from the measured density (root mean square) in 45 oxide glasses and dense films.", "g_per_cm3": 5.31}, "thermal_conductivity": {"method": "Calculated by the harmonic theory of Allen and Feldman, in r²SCAN+rVV10 without spin, by our plane-wave PAW DFT code. That relaxed the cell's atoms again at its volume, to 0.003 eV/Å, and found its force constants by perturbation theory, at 500 eV and Γ. They were interpolated to 4×4×4 wavevectors, with the long-ranged forces of the Born charges. A mode's diffusivity sums its couplings to the others by the heat flux, and we gave that sum's delta function a Gaussian's standard deviation of 1.1 meV, which is four spacings of the lower half of the modes. The modes have Bose–Einstein statistics, and the structure is frozen at every temperature. Anharmonicity, the long free paths of sound waves, any electrons' heat and a film's interfaces are left out.", "known_error": "It usually reads low, and it failed its check on films. For about 55 bulk oxide glasses at room temperature, it gave a median 0.8 of the measured value, and 0.65 to 1.1 for eight in ten. About a quarter of those were measured as diffusivities, which we multiplied by our own heat capacities. For 19 oxide and nitride films the median was 0.8 too, but that range was 0.5 to 1.6, and it predicted the changes between one laboratory's films no better than assuming none. In–Zn and In–Ga–Zn oxides read 0.45 to 0.75, and no oxide of Hf or Zr could be checked. Other temperatures are nearly unchecked, and the cold values can be much lower still, as Si₃N₄'s was at 100 K.", "at_300_k_w_per_m_k": 0.734, "along_x_y_and_z_at_300_k_w_per_m_k": [0.727, 0.745, 0.73], "by_temperature_w_per_m_k": {"100 K": 0.421, "150 K": 0.547, "200 K": 0.633, "250 K": 0.692, "300 K": 0.734, "400 K": 0.785, "500 K": 0.813, "600 K": 0.83}}, "dielectric_response": {"method": "Perturbation theory in r²SCAN+rVV10 by our DFT code, on a shifted 2×2×2 mesh, with the ions' part from the harmonic modes at Γ. One soft mode can dominate that part in a cell.", "known_error": "These weren't themselves checked against measurements. In 356 oxide cells both constants were a median 2% above those of a method in VASP, whose static constant erred by about 25% against measured oxides. That one was 1.6 to 1.8 times too high for five of nine films with much La or Zr, and only 0.4 to 0.6 of the four highest measured constants, those of Nb₂O₅, SrTa₂O₆, LaLuO₃ and a bismuth borate.", "electronic_dielectric_constant": 3.85, "static_dielectric_constant": 14.9, "mean_born_charges_e": {"Al": 2.69, "In": 3.2, "O": -2.01, "Zn": 2.08}}, "run_times": ["r²SCAN+rVV10 relaxation, perturbation theory with a field and Allen–Feldman sums in our DFT code (98 atoms): 531 s on 16 vCPUs (AMD EPYC)."]}